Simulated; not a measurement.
{"formula": "BiIn3S4", "space_group": "Cc", "property": "point defect", "of": {"defect": "S vacancy", "site": ["S", "4a", 0.3701, 0.2204, 0.0705]}, "method": {"name": "DD-RSH-CAM supercell at one k-point, with the atoms held where r²SCAN+rVV10 left them after a search in PBEsol, and corrected for its size", "program": "VASP 6.6.1, with our DFT code for the band gap and the permittivities, and pydefect 0.10.1 for the correction", "known_error": "Seven anion vacancies' levels were 0.2 eV from measured ones on average."}, "notes": ["The remaining notes are on the crystal's structure and ground state.", "With spin–orbit coupling a gap in r²SCAN+rVV10 is usually too narrow, so it needn't be nearer the real one than the gap without."], "caution": "Some of these results are doubtful; see the notes after them.", "values": {"host_band_gap_eV": 1.27, "stable_charges": [2, 0], "further_charges_may_be_stable": true, "transition_levels": [{"charges": "+2/0", "above_valence_band_eV": 1.03, "below_conduction_band_eV": 0.24}]}, "structure": {"cell": {"a": 13.401, "b": 7.148, "c": 8.696, "beta": 102.54}, "sites": [["Bi", "4a", 0, 0.0901, 0], ["In", "4a", 0.0297, 0.3911, 0.7802], ["In", "4a", 0.278, 0.0822, 0.6333], ["In", "4a", 0.3022, 0.3843, 0.287], ["S", "4a", 0.1734, 0.3974, 0.6315], ["S", "4a", 0.1995, 0.0974, 0.3321], ["S", "4a", 0.3701, 0.2204, 0.0705], ["S", "4a", 0.453, 0.2276, 0.7365]], "relaxed_in": "r²SCAN+rVV10", "starting_structure": "a calculated one from the Alexandria database"}, "ground_state": {"method": "r²SCAN+rVV10", "program": "our DFT code", "energy_above_hull_meV_per_atom": 118, "magnetic_order": "none"}, "notes_on_the_results": {"notes": ["Charges from +2 to 0 were calculated, in a supercell of 48 atoms whose images lie 10.4 Å apart. There, at one mean-value k-point, away from Γ, VASP relaxed nine defect structures with PBEsol, and then, with r²SCAN+rVV10, the best at each charge that the defect held. A relaxation stops, often at its first step in the second functional, once it is predicted to gain under 4 meV more in the first or 8 meV in the second, and that gain is counted. One that runs out of steps may have up to 50 meV left. The size correction (after Kumagai and Oba) uses a static permittivity of 15 to 21 by axis. Of three sites it is on the one that is lowest at a charge of +2, by 0.48 and 0.65 eV in PBEsol. Its other charges were started only there, and on another site its levels may differ. Of the four sites that S has, only three were calculated.", "VASP then ran DD-RSH-CAM on three of the defect's structures and on the perfect cell, with the atoms held. Those are the states that were stable in r²SCAN or might become so, and the hybrid hasn't tested any other charge. The valence-band top is the perfect cell's highest level, moved by r²SCAN's step from its k-point to the true top, and the gap of 1.3 eV is DD-RSH-CAM's by our DFT code. These values leave out spin–orbit coupling, which narrows the ground state's gap by 0.13 eV. DD-RSH-CAM's share of exact exchange falls from 100% at short range to 10% at long range, which is the inverse of the crystal's electronic permittivity, and is half way between at 0.4 Å.", "As the Fermi level rises through the gap, the defect's charge goes from +2 to 0. (+2/0) lies 1.03 eV above the valence-band top and 0.24 eV below the conduction-band bottom. It takes more than one electron at once (negative U), and there the charge +1 lies 0.19 eV higher by a hydrogen-like estimate. No negative state was found to be stable in the gap.", "Counting from the valence-band top, the study from r²SCAN+rVV10's energies, in HSE06's gap of 1.2 eV, has (+2/0) at 0.89 eV. That puts (+2/0) 0.31 eV below HSE06's conduction-band bottom.", "At a charge of +2, its 3 nearest In (at first 2.55 to 2.62 Å away) move by 0.2 to 0.8 Å outwards. At a charge of 0, its 3 nearest In (at first 2.55 to 2.62 Å away) move by up to 0.7 Å outwards and 0.5 Å inwards.", "No run was made at a negative charge, since the search stops where PBEsol shows no level of the defect's own for more electrons, so such a state isn't ruled out.", "The remaining notes are on the crystal's structure and ground state.", "Spin–orbit coupling narrows the gap in r²SCAN+rVV10 little, if at all. In our tests on such compounds of Pb, Bi or Po, that gap was typically 20 to 30% narrower than HSE06's, which may itself be too wide."]}, "run_times": {"this_property": ["Our DFT code, r²SCAN DFPT permittivity and Born charges with their ground state (16 atoms, 72 k-points, 180-point k-mesh for the density and further k-points of its own for the field's response): 3.0 min on 16 vCPUs (AMD EPYC).", "Our DFT code, RPA@r²SCAN dielectric matrix at one q-point with its ground state (16 atoms, 3 k-points, 1,696 empty bands, 150 eV screening cutoff): 94 s on 16 vCPUs (AMD EPYC).", "Our DFT code, DD-RSH-CAM single point (16 atoms, 36 k-points): 3.3 min on 16 vCPUs (AMD EPYC).", "Our DFT code, DD-RSH-CAM's screened stand-in single point with band energies (16 atoms, 36 k-points, bands at 1 k-point): 3.9 min on 16 vCPUs (AMD EPYC).", "Our DFT code, r²SCAN single point, 2 runs (16 atoms): 21 s (30 k-points) and 37 s (120 k-points) on 4 vCPUs (Intel Xeon).", "Our DFT code, r²SCAN single point with band energies, 3 runs (16 atoms): from 15 s (48 k-points, bands at 4 k-points) to 47 s (72 k-points, bands at 22 k-points) on 4 vCPUs, summing to 1.8 min.", "Our DFT code, HSE06 single point with band energies (16 atoms, 36 k-points, bands at 1 k-point): 1.9 min on 16 vCPUs (AMD EPYC).", "Our DFT code, r²SCAN DFPT Γ-point phonons, permittivity and Born charges with their ground state (16 atoms, 72 k-points, 180-point k-mesh for the density and further k-points of its own for the field's response): 5.4 min on 16 vCPUs (Intel Xeon).", "pydefect, finite-size charge corrections, 10 runs: 2 s each on 4 vCPUs (Intel Xeon), summing to 20 s.", "Its runs, timed or not, include those on the perfect crystal, and the semilocal search for the defect's structures."]}}